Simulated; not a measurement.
{"formula": "Ce2TeS2", "space_group": "P-3m1", "property": "refractive index and optical absorption", "method": {"name": "r²SCAN+rVV10 by independent particles, moved to HSE06's gap, without excitons, local fields, phonons or spin–orbit coupling", "program": "dft", "known_error": "We have no test on magnets, and in our tests on 54 other crystals with direct gaps over 1.2 eV, it missed the refractive index measured below the gap by 3% on average."}, "notes": ["Spin–orbit coupling, which is left out, splits a partly filled f shell, and may change the gap and this spectrum markedly.", "The onsets share the error of HSE06's gap. We have no test on such magnets, and in our tests on 44 magnetic insulators of 3d metals HSE06 missed the measured gap by 0.7 eV on average.", "The remaining notes are on the crystal's structure and ground state.", "r²SCAN leaves the 4f electron of trivalent Ce at the Fermi level, which can make an insulator a metal. A partly filled 4f shell has several states in r²SCAN, and a calculation can end in one that is up to 0.1 eV per atom above the lowest.", "Beside the open 4f shell of trivalent Ce, Eu or Yb, the gap in r²SCAN+rVV10 usually opens at the 4f levels, and was 4 to 8 times too narrow in our tests on five oxides.", "r²SCAN+rVV10 can choose the wrong magnetic order, or give one to a crystal that really has none."], "caution": "Some of these results are doubtful; see the notes after them.", "structure": {"cell": {"a": 4.665, "c": 7.737}, "sites": [["Ce", "2d", "1/3", "2/3", 0.2661], ["Te", "1a", 0, 0, 0], ["S", "2d", "1/3", "2/3", 0.6368]], "relaxed_in": "r²SCAN+rVV10", "starting_structure": "a calculated one, made by putting other elements into a structure from the Materials Project or the Crystallography Open Database and relaxing it with the learned potential PET-OMat"}, "values": {"refractive_index_at_long_wavelengths": 2.44, "electronic_permittivity": 5.94, "refractive_index_at_589_nm": 2.58, "refractive_index_at_589_nm_by_polarisation": {"across c": 2.6, "along c": 2.54}, "birefringence_at_long_wavelengths": 0.03, "birefringence_at_589_nm": 0.053, "abbe_number": null, "onset_of_direct_absorption_at_1_per_μm_eV": 2.66, "onset_above_band_gap_eV": 0.46, "onset_of_direct_absorption_at_10_per_μm_eV": 2.72, "direct_absorption_at_589_nm_per_μm": 0, "efficiency_of_an_ideal_solar_cell_0.5_μm_thick_by_direct_absorption_percent": 6.9}, "ground_state": {"method": "r²SCAN+rVV10", "program": "dft", "energy_above_hull_meV_per_atom": 0, "magnetic_order": "antiferromagnetic", "kind_of_order_is_decided_in_this_method": false}, "notes_on_the_results": {"notes": ["Every transition is moved up by 1.92 eV, which makes the least direct gap 2.66 eV, as in HSE06. The band gap in HSE06 is 2.20 eV, and without phonons nothing is absorbed between the two.", "The transition across r²SCAN+rVV10's least direct gap is forbidden or nearly so: its Kane energy 2|p|²/m is under 0.01 eV. The first transition at that point whose mean Kane energy is 1 eV or more lies 1.76 eV higher. But absorption is strong just above that gap, so the transition across the least direct gap doesn't describe the edge.", "The polarisations' onsets lie close together: their spread, from where one reaches 1 per μm to where all do, is 0.02 eV.", "Up to 10 eV, the mean ε₂, smoothed by 0.1 eV, has peaks of 1.6 at 2.8 eV, 0.80 at 3.5 eV, 8.2 at 5.7 eV and 11 at 7.9 eV.", "The mean index rises by 0.1914 from 656 to 486 nm, for an Abbe number of 8.3, which doesn't count, since the crystal absorbs at or near those wavelengths.", "Sunlight (AM1.5G) offers 10.7 mA/cm² above the band gap of 2.20 eV, of which a film 500 nm thick on a mirror, with no reflection at its front, absorbs 4.0 by direct transitions. With only the radiative loss of a perfect absorber with that gap, a film's efficiency would be 6.9%. With so indirect a gap a real film also absorbs with a phonon's help, as silicon does, and could be far more efficient. That is as uncertain as the absorption near the edge.", "The shift exceeds the gap that it corrects, so the strength of the absorption near the edge is uncertain. Where that absorption is strong, the index is uncertain too, even at long wavelengths. In a magnet one shift for all transitions is crude, and those within an ion's own shell, which colour many such crystals, are missing. If p, d or f levels of Te form a band edge, spin–orbit coupling mixes them, which can brighten a weak or forbidden transition, though not one that parity forbids. r²SCAN+rVV10 misplaces the f levels of Ce, so the transitions from or to them are unreliable.", "The remaining notes are on the crystal's structure and ground state.", "The magnetic order is undecided, since the states that were compared may fill their orbitals differently."]}, "run_times": {"this_property": ["HSE06 single point with band energies, with its SCF unconverged, 2 runs (10 atoms, 36 k-points, bands at 3 k-points, spin-polarised): 36 to 57 s each on 16 vCPUs.", "PBEsol+U single point, 2 runs (10 atoms, 16 k-points, spin-polarised): 10 to 14 s each on 4 vCPUs (Intel Xeon).", "PBEsol+U search for the lowest filling of the orbitals (10 atoms, 16 k-points, spin-polarised, light settings): 41 s on 4 vCPUs (Intel Xeon).", "HSE06 single point with band energies (10 atoms, 36 k-points, bands at 3 k-points, spin-polarised): 2.8 min on 16 vCPUs (Intel Xeon).", "r²SCAN+rVV10 single point with independent-particle optics, 2 runs (10 atoms, 192 k-points, spin-polarised): 30 s (1 k-point for the optics, 65 empty bands) and 16 min (100 empty bands, k·p interpolation between the k-points) on 16 vCPUs.", "Together these used 5.7 vCPU-hours."]}}